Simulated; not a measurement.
{"material": "C2/c Y₂SiO₅(11-1) on Fm-3m Pd(111)", "what": "A dielectric film's permittivity, and the inverse capacitance of its ideal interface, calculated in r²SCAN+rVV10", "check_against_measurements": "The interface capacitance from this method failed its check against measurements, so it is only an ideal, abrupt interface's and shouldn't be taken for a real device's. On six measured capacitors it did worse than guessing, being about 60 m²/F too low for two of amorphous Al₂O₃, for which sapphire stood in, and from 7 too low to 9 too high for the others. The permittivities were far better than guessing, but also missed the bars that were set beforehand: the static one through a few crystals with soft modes, and the electronic one narrowly.", "cell": {"method": "Both lattices are from r²SCAN+rVV10 in VASP, and the electrode is strained to fit the film. This is the pair's smallest fit, whose faces needn't be those that would grow. The learned potential PET-MAD, with D3's dispersion, relaxed 32 placings and chose the endings and how the two lie. r²SCAN+rVV10 in our DFT code then relaxed the stack to 0.01 eV/Å, within any symmetry that it nearly had, and with the electrode's last 3 Å held where that potential left it. The DFT runs have no spin. It wasn't searched for unstable modes, and nothing tests whether the two would react.", "film": {"bulk_lattice_lengths_A": [14.412, 6.704, 10.377], "atoms": 128, "thickness_between_outer_atoms_A": 21.7, "plane_at_the_interface_before_relaxing": "1 Y and 2 O"}, "electrode": {"bulk_lattice_lengths_A": [3.897, 3.897, 3.897], "atoms": 60, "thickness_between_outer_atoms_A": 9.3, "plane_at_the_interface_before_relaxing": "12 Pd", "strain_in_the_plane": "+0.1% and −3.9%"}, "shortest_distance_across": "2.02 Å, from the electrode's Pd to the film's O"}, "definitions": "The permittivity is along the film's normal. For a film of thickness t, 1/C per area is t/(ε ε₀) plus this one interface's inverse capacitance, and a capacitor's other interface adds its own. t counts from where the film would begin if all its atoms had the density of its middle, and each Å by which that plane is moved into the film adds 11.29/ε m²/F. A negative value only means that the film acts thinner than t. The added oxide thickness is the same quantity in Å of SiO₂. The electrode's imperfect screening is included. A small part of that, the Fermi level's rise within its bands, was worked out from its levels outside the program. Here t counts from 1.54 Å above the electrode's highest atom. Our DFT code's own output counts t from the input's dielectric_boundary, midway between the two sides, and lacks that small part, so it prints another value.", "with_relaxed_ions": {"method": "r²SCAN+rVV10, on 4×3 k-points with 0.15 eV of Gaussian smearing. A charged sheet over the film draws in 3×10¹² electrons per cm², and the values come from a straight line through the potential's change in the film. The ions relax in its field, at 0 K, with the film free along its normal and in shear but clamped in its plane. Constant forces cancel those that the first relaxation left.", "program": "Our DFT code (PAW, 500 eV)", "known_error": "The permittivity was a median of 4% from measurements at room temperature, on 39 crystals, but four of the five measured above 30 came out 18 to 110% too high. The inverse capacitance failed its check, and in trials on about 40 stacks a thicker film, a tighter relaxation or an electrode's finer k-mesh moved it by up to 0.8 m²/F, but for one that then fell into another structure.", "errors_from_the_lines_bend_and_any_leak_alone": {"permittivity": 0.07, "inverse_capacitance_m2_per_F": 0.07}, "static_permittivity": 11.6, "inverse_interface_capacitance_m2_per_F": 0.1, "added_oxide_thickness_A": 0.0}, "with_frozen_ions": {"method": "r²SCAN+rVV10, on 4×3 k-points with 0.15 eV of Gaussian smearing. A charged sheet over the film draws in 3×10¹² electrons per cm², and the values come from a straight line through the potential's change in the film. The ions are frozen.", "program": "Our DFT code (PAW, 500 eV)", "known_error": "The permittivity was 5% too high on average, against 36 measured crystals. This inverse capacitance wasn't compared with measurements. A k-mesh twice as fine moved it by up to 0.3 m²/F on ten electrodes. VASP repeated it within 0.5 on five of the six stacks that had a value in both codes.", "errors_from_the_lines_bend_and_any_leak_alone": {"permittivity": 0.006, "inverse_capacitance_m2_per_F": 0.07}, "electronic_permittivity": 3.34, "inverse_interface_capacitance_m2_per_F": 0.8, "added_oxide_thickness_A": 0.3}, "bulk_crystal": {"method": "The dielectric response of the film's bulk crystal in r²SCAN+rVV10, along the film's normal, at 0 K and in a fixed cell", "program": "our DFT code", "known_error": "Against measurements, the electronic value was 5% too high on average (41 crystals). The static one was a median of 5% off (43), but up to 60% too high where a mode is soft, and over three times too high in rutile.", "warnings": ["Some of these results are doubtful; see the notes after them."], "pressure_at_this_lattice_GPa": -0.3, "static_permittivity": 11.3, "electronic_permittivity": 3.33, "notes_on_the_results": {"warnings": ["The static dielectric tensor may be off by 0.1% because a polar mode is soft. Rerun with .accuracy('high') and without any SCF tolerance, then compare the two tensors."]}}, "structure": {"about": "As relaxed above. The first 128 atoms are the film's.", "cell_in_the_plane_A": [[7.948, 0.0], [-0.104, 9.545]], "symbols": "O O Y O O Y O Si O Y Y O O O Si O O Si O O O Y Y O Si O Y O O Y O O O O Y O O Y O Si O Y Y O O O Si O O Si O O O Y Y O Si O Y O O Y O O O O Y O O Y O Si O Y Y O O O Si O O Si O O O Y Y O Si O Y O O Y O O O O Y O O Y O Si O Y Y O O O Si O O Si O O O Y Y O Si O Y O O Y O O Pd Pd Pd Pd Pd Pd Pd Pd Pd Pd Pd Pd Pd Pd Pd Pd Pd Pd Pd Pd Pd Pd Pd Pd Pd Pd Pd Pd Pd Pd Pd Pd Pd Pd Pd Pd Pd Pd Pd Pd Pd Pd Pd Pd Pd Pd Pd Pd Pd Pd Pd Pd Pd Pd Pd Pd Pd Pd Pd Pd", "positions_A": "3.54 8.59 38.89; 0.92 3.60 38.75; 4.08 6.54 38.58; 0.17 1.03 37.80; 2.63 1.46 38.14; 1.42 8.77 38.04; 5.50 4.89 38.11; 1.25 2.27 37.90; 2.18 6.49 37.70; 4.40 0.48 37.32; 0.46 5.15 37.27; 7.53 7.46 37.30; 4.87 7.41 36.77; 5.33 2.45 36.80; 5.31 4.08 36.72; 1.19 2.91 36.36; 2.55 8.92 36.20; 6.36 7.87 36.24; 6.11 9.46 35.98; 6.70 4.35 35.84; 3.99 4.61 35.91; 3.17 6.70 35.34; 7.24 1.93 35.47; 1.36 5.50 35.19; 2.30 0.00 34.72; 6.58 7.20 34.77; 2.40 3.50 34.62; 0.73 0.28 34.57; 3.19 1.35 34.56; 7.48 5.33 33.93; 2.81 8.37 33.78; 0.42 3.26 33.70; 6.29 1.44 33.47; 3.76 5.86 33.30; 7.00 8.86 33.26; 3.49 3.33 32.59; 5.93 4.40 32.58; 4.31 1.20 32.56; 0.15 7.00 32.49; 4.36 4.68 32.35; 5.19 8.75 32.00; 7.37 2.73 31.83; 3.37 7.55 31.70; 2.63 0.16 31.39; 7.87 0.28 31.32; 0.33 4.76 31.10; 0.21 6.38 30.99; 4.05 5.26 30.85; 5.48 1.83 30.72; 1.34 0.65 30.57; 1.22 2.27 30.42; 1.64 6.78 30.29; 6.90 6.90 30.12; 6.08 9.05 29.83; 2.16 4.31 29.77; 4.23 7.86 29.56; 5.15 2.38 29.21; 1.31 0.01 29.08; 5.23 5.88 28.98; 3.57 2.63 28.98; 5.99 3.74 28.95; 2.38 7.75 28.35; 5.79 1.19 28.29; 3.21 5.63 28.13; 1.15 3.82 27.87; 6.53 8.24 27.70; 1.97 1.69 27.66; 6.31 5.71 26.98; 0.80 6.79 27.01; 7.10 3.57 26.97; 3.01 9.42 26.93; 7.18 7.07 26.76; 0.15 1.60 26.41; 2.23 5.13 26.22; 6.27 0.39 26.16; 5.42 2.53 25.85; 2.72 2.67 25.74; 3.15 7.16 25.57; 3.03 8.78 25.43; 6.88 7.65 25.26; 0.36 4.18 25.12; 4.14 3.04 25.02; 4.04 4.66 24.85; 4.46 9.16 24.71; 1.76 9.29 24.58; 1.03 1.90 24.26; 4.96 6.72 24.18; 7.14 0.72 23.98; 0.03 4.78 23.62; 4.13 2.40 23.52; 0.08 8.28 23.40; 6.40 5.04 23.44; 0.87 6.14 23.38; 5.30 0.58 22.76; 0.66 3.63 22.64; 6.02 8.01 22.55; 3.92 6.21 22.32; 1.53 1.04 22.16; 4.80 4.11 22.14; 1.18 8.06 21.38; 3.63 9.16 21.44; 1.96 5.91 21.37; 5.77 2.26 21.31; 2.07 9.41 21.22; 3.05 3.96 20.82; 5.06 7.53 20.56; 1.27 2.72 20.61; 0.39 4.81 19.93; 5.62 5.17 20.30; 6.24 -0.01 20.07; 6.00 1.59 19.84; 1.86 0.46 19.72; 3.14 6.54 19.60; 6.94 5.40 19.33; 6.96 7.03 19.22; 7.47 2.04 19.29; 4.81 2.01 18.82; 4.03 4.23 18.74; -0.04 8.97 18.66; 2.23 2.97 18.41; 3.11 7.23 18.10; 6.51 4.58 17.99; 3.08 0.85 17.87; 1.71 7.92 17.67; 4.18 8.44 18.24; 0.25 3.13 17.52; 3.52 5.87 17.26; 0.78 0.94 17.20; 3.35 9.01 6.00; 3.41 1.00 8.30; 3.32 7.30 10.61; 3.28 8.80 12.89; 4.59 7.97 15.23; 3.40 4.23 6.00; 3.36 5.77 8.30; 3.37 2.54 10.57; 3.33 4.08 12.89; 4.64 3.15 15.20; 2.05 6.62 6.00; 2.01 8.16 8.30; 2.03 4.93 10.59; 1.98 6.44 12.93; 3.31 5.55 15.22; 0.70 9.01 6.00; 0.76 1.00 8.30; 0.68 7.29 10.60; 0.63 8.80 12.92; 1.90 7.94 15.29; 2.10 1.85 6.00; 2.06 3.39 8.30; 2.07 0.13 10.60; 2.03 1.66 12.83; 3.35 0.80 15.09; 0.75 4.23 6.00; 0.71 5.77 8.30; 0.72 2.53 10.56; 0.69 4.06 12.82; 2.00 3.17 15.11; 7.34 6.62 6.00; 7.31 8.16 8.30; 7.32 4.92 10.56; 7.28 6.42 12.89; 0.63 5.53 15.18; 5.99 9.01 6.00; 6.06 1.00 8.30; 5.97 7.30 10.59; 5.92 8.81 12.89; 7.21 7.93 15.21; 7.40 1.85 6.00; 7.36 3.39 8.30; 7.38 0.12 10.59; 7.33 1.62 12.82; 0.68 0.78 15.18; 6.05 4.23 6.00; 6.01 5.77 8.30; 6.02 2.53 10.56; 5.96 4.07 12.82; 7.26 3.16 14.97; 4.70 6.62 6.00; 4.66 8.16 8.30; 4.67 4.92 10.58; 4.64 6.44 12.91; 5.96 5.53 15.22; 4.75 1.85 6.00; 4.71 3.39 8.30; 4.72 0.14 10.59; 4.69 1.67 12.85; 5.98 0.79 15.19"}, "run_times": ["structure search with the learned potential PET-MAD and D3 (188 atoms): 430 s on 16 vCPUs (Intel Xeon).", "r²SCAN+rVV10 relaxation of the stack in our DFT code (188 atoms): 800 s on 32 vCPUs (AMD EPYC).", "r²SCAN+rVV10 gating of the stack with frozen ions in our DFT code (188 atoms): 1,051 s on 32 vCPUs (AMD EPYC).", "r²SCAN+rVV10 gating of the stack with relaxed ions in our DFT code (188 atoms): 3,488 s on 60 vCPUs (Intel Xeon).", "r²SCAN+rVV10 dielectric response of the bulk crystal in our DFT code (32 atoms): 361 s on 16 vCPUs (AMD EPYC)."]}